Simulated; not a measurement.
{"formula": "CuPdTe4", "space_group": "P2/m", "property": "relaxed structure and formation energy", "method": {"name": "r²SCAN", "program": "dft", "known_error": "On compounds other than oxides and halides in our tests, it missed measured formation enthalpies by 0.06 eV per atom and volumes by 1.6% on average. Its competing phases and elements may have used any of our builds. Put on one zero, their energies agreed within 0.13 meV per atom in nine of ten, but about one magnetic run in fifty ended in another state."}, "notes": ["DFT took every step of the relaxation. No distortion of lower symmetry was looked for, except any that an order of spins or orbitals brings, so the crystal may be unstable against one.", "The values with spin–orbit coupling rest on a further run, with no atom moved. All the others leave it out.", "The hull is built from a list of measured and predicted phases of these elements, in the same method. Most of those were relaxed by a learned potential and then loosely by DFT, which in a few left the potential's cell as it was.", "In our tests the cohesive energies of 22 transition metals missed by 0.4 eV per atom on average, and a compound carries its elements' errors in proportion.", "The states at the Fermi level are averaged over about 0.1 eV.", "A label such as Te1 counts that element's sites, in the structure's order.", "The formation energy is relative to fcc Cu, fcc Pd (ferromagnetic in r²SCAN, unlike the real metal; the moments lower that metal by about 10 meV per Pd atom) and trigonal Te.", "Our list of phases has no other structure of this formula, so none was compared."], "structure": {"cell": {"a": 5.159, "b": 4.024, "c": 7.111, "beta": 92.43}, "sites": [["Cu", "1a", 0, 0, 0], ["Pd", "1f", 0, 0.5, 0.5], ["Te", "2m", 0.2653, 0, 0.6951], ["Te", "2n", 0.2713, 0.5, 0.192]], "relaxed_in": "r²SCAN", "before_relaxation": {"source": "a calculated one from the Alexandria database", "space_group": "P2/m", "cell": {"a": 5.121, "b": 4.068, "c": 7.186, "beta": 92.12}, "sites": [["Cu", "1a", 0, 0, 0], ["Pd", "1f", 0, 0.5, 0.5], ["Te", "2m", 0.2642, 0, 0.6952], ["Te", "2n", 0.274, 0.5, 0.1918]]}}, "values": {"formation_energy_eV_per_atom": -0.165, "energy_above_hull_meV_per_atom": 32, "cohesive_energy_eV_per_atom": 3.01, "band_gap_eV": 0.0, "states_at_fermi_level_per_eV_per_atom": 0.46, "unenhanced_sommerfeld_coefficient_mJ_per_K2_per_mol_of_atoms": 1.08, "density_g_per_cm3": 7.66, "volume_Å3_per_atom": 24.58, "magnetic_order": "none", "formation_energy_with_spin_orbit_eV_per_atom": -0.162, "band_gap_with_spin_orbit_eV": 0.0, "states_at_fermi_level_with_spin_orbit_per_eV_per_atom": 0.46, "dimensions_of_bonding": 3, "is_polar": false, "nearest_neighbours_Å": {"Cu–Te": 2.61, "Pd–Te": 2.65}, "neighbours": {"Cu": "6 Te (2 at 2.61 and 4 at 2.78 Å) [CuTe₆ octahedron, angles 82 to 98°]", "Pd": "6 Te (2 at 2.65 and 4 at 2.77 Å) [PdTe₆ octahedron, angles 82 to 98°]", "Te1": "1 Cu at 2.61 Å, 2 Pd at 2.77 Å and 2 Te at 3.20 Å", "Te2": "1 Pd at 2.65 Å, 2 Cu at 2.78 Å and 2 Te at 3.20 Å"}, "lowest_mixture_of_other_formulas": [{"formula": "PdTe2", "space_group": "P-3m1", "share_of_atoms": 0.5, "formation_energy_eV_per_atom": -0.334, "structure_is_from": "the Materials Project"}, {"formula": "CuTe", "space_group": "C2/m", "share_of_atoms": 0.333, "formation_energy_eV_per_atom": -0.091, "structure_is_from": "our own calculations"}, {"formula": "Te", "share_of_atoms": 0.167}], "energy_above_that_mixture_meV_per_atom": 32}, "notes_on_the_results": {"notes": ["Through its 6 Te, Cu shares edges with 2 Cu and 4 Pd. Through its 6 Te, Pd shares edges with 4 Cu and 2 Pd.", "The CuTe in the mixture lies 12 meV per atom below a measured form, which is in space group Pmmn (COD 1526237).", "No lower state came from starting with parallel spins."]}, "run_times": {"relaxation_and_ground_state": ["The learned potential PET-MAD, first guess at the structure, which DFT may not use (6 atoms): 15 s on 4 vCPUs (AMD EPYC).", "r²SCAN single point, 14 runs (6 atoms): from 12 s (224 k-points, light settings) to 24 s (576 k-points) on 4 vCPUs (AMD EPYC), summing to 3.8 min.", "r²SCAN single point, 5 runs (12 atoms, spin-polarised, light settings): from 10 s to 16 s (both of those: 112 k-points) on 16 vCPUs, summing to 65 s.", "r²SCAN relaxation, 3 runs (6 atoms): from 13 s (252 k-points, 6 steps) to 23 s (576 k-points, 7 steps) on 16 vCPUs (AMD EPYC), summing to 50 s.", "r²SCAN relaxation (6 atoms, 96 k-points, 6 steps): 16 s on 4 vCPUs (AMD EPYC).", "r²SCAN single point with band energies (6 atoms, 320 k-points, bands at 420 k-points): 9 s on 16 vCPUs (AMD EPYC).", "r²SCAN single point with density of states (6 atoms, 120 k-points, 960-point k-mesh for the density of states): 7 s on 16 vCPUs (AMD EPYC).", "r²SCAN+SOC single point with density of states (6 atoms, 120 k-points, 960-point k-mesh for the density of states): 26 s on 16 vCPUs (AMD EPYC).", "Together these used 59 vCPU-minutes."]}}